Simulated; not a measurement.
{"formula": "TaOBr2Cl", "space_group": "C2/m", "property": "electric field gradients and quadrupole couplings", "method": {"name": "r²SCAN+rVV10", "program": "dft", "known_error": "In our tests on 74 crystals, 83 quadrupole couplings of various elements lay typically 10% from the measured ones, and within 25% four times in five, though small ones can be far off."}, "notes": ["The gradients are for atoms at rest. Vzz is the tensor's principal value of largest size. A coupling is the size of eQVzz/h, for the isotope's tabulated quadrupole moment Q (Stone, IAEA, INDC(NDS)-0833, 2021). A site's number counts its element's sites in the structure's order.", "Spin–orbit coupling is left out, which can move the gradients at and beside Ta. In our tests it moved some heavy elements' by next to nothing, and Bi's in Bi₂Se₃ by over half.", "The remaining notes are on the crystal's structure and ground state.", "The gap of a halide in r²SCAN+rVV10 is typically 25 to 35% too narrow, by our tests.", "With spin–orbit coupling a gap in r²SCAN+rVV10 is usually too narrow, so it needn't be nearer the real one than the gap without."], "structure": {"cell": {"a": 13.228, "b": 3.804, "c": 11.538, "beta": 121.75}, "sites": [["Ta", "4i", 0.132, 0, 0.2016], ["O", "4i", 0.3808, 0, 0.8197], ["Br", "4i", 0.1081, 0, 0.9543], ["Br", "4i", 0.3469, 0, 0.31], ["Cl", "4i", 0.1157, 0, 0.3885]], "relaxed_in": "r²SCAN+rVV10", "starting_structure": "a calculated one from the Open Quantum Materials Database"}, "values": {"sites": {"Ta": {"Vzz_1e21_V_per_m2": -67.7, "asymmetry": 0.19, "isotope": "181Ta", "quadrupole_coupling_size_MHz": 5192, "highest_NQR_line_MHz": 1109}, "O": {"Vzz_1e21_V_per_m2": -0.5, "asymmetry": 0.35, "isotope": "17O", "quadrupole_coupling_size_MHz": 0.311, "highest_NQR_line_MHz": 0.091}, "Br1": {"Vzz_1e21_V_per_m2": -26.7, "asymmetry": 0.23, "isotope": "79Br", "quadrupole_coupling_size_MHz": 200, "highest_NQR_line_MHz": 101}, "Br2": {"Vzz_1e21_V_per_m2": 17.8, "asymmetry": 0.7, "isotope": "79Br", "quadrupole_coupling_size_MHz": 133, "highest_NQR_line_MHz": 71.7}, "Cl": {"Vzz_1e21_V_per_m2": 7.78, "asymmetry": 0.69, "Vzz_axis": "along c (towards a neighbouring Ta)", "isotope": "35Cl", "quadrupole_coupling_size_MHz": 15.4, "highest_NQR_line_MHz": 8.27}}}, "ground_state": {"method": "r²SCAN+rVV10", "program": "dft", "energy_above_hull_meV_per_atom": 2, "magnetic_order": "none"}, "notes_on_the_results": {"notes": ["By Löwdin's projections, Cl's p orbital along the axis of Vzz holds 1.67 electrons, and the two across it 1.81 each on average. These counts move charge from anions to cations, so they compare only between sites with like neighbours, and to about 0.03 electron. In our tests an imbalance of under 0.2 electron followed the gradient poorly."]}, "run_times": {"this_property": ["r²SCAN+rVV10 single point with electric field gradients (10 atoms, 160 k-points): 9 s on 16 vCPUs (Intel Xeon).", "r²SCAN+rVV10 single point (10 atoms, 160 k-points): 9 s on 16 vCPUs (Intel Xeon).", "Together these used 4.8 vCPU-minutes."]}}